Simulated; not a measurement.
{"formula": "Y6P2TeS3", "space_group": "C2/m", "property": "Bader charges", "method": {"name": "r²SCAN, with Bader's analysis of the density", "program": "our DFT code", "known_error": "In our tests on over 100 crystals, our DFT code's and VASP's mean charges of an element differed by 0.01 e in the median, and by about 0.3 e at most, in perchlorates, where our DFT code's match a calculation with all the electrons."}, "notes": ["Sites are numbered by element in the order of the structure's list, and are given only where an element's atoms differ by 0.05 e or more.", "A Bader charge is not an oxidation state: in a salt it's usually smaller, and in an alloy it also counts how the atoms share the space.", "Our own script averages the atoms' charges, and gives any maximum of the density on a bond between two like atoms of a non-metal or metalloid to those atoms.", "Electrons between the atoms, as in an electride, count as an atom's unless the density has a maximum there.", "The values leave out spin–orbit coupling."], "values": {"mean_charges_e": {"Y": 1.75, "P": -2.09, "Te": -1.43, "S": -1.64}, "charges_of_unlike_sites_e": {"Y1": 1.75, "Y2": 1.79, "Y3": 1.72, "S1": -1.72, "S2": -1.6}, "mean_basin_volumes_Å3": {"Y": 15.6, "P": 30.7, "Te": 36.5, "S": 28.6}}, "structure": {"cell": {"a": 17.492, "b": 4.017, "c": 8.091, "beta": 102.58}, "sites": [["Y", "4i", 0.1697, 0, 0.5777], ["Y", "4i", 0.1769, 0, 0.1038], ["Y", "4i", 0.4947, 0, 0.7198], ["P", "4i", 0.3325, 0, 0.6647], ["Te", "2a", 0, 0, 0], ["S", "2c", 0, 0, 0.5], ["S", "4i", 0.3373, 0, 0.165]], "relaxed_in": "r²SCAN", "starting_structure": "a calculated one from the Alexandria database"}, "ground_state": {"method": "r²SCAN", "program": "our DFT code", "energy_above_hull_meV_per_atom": 49, "magnetic_order": "none"}, "run_times": {"this_property": ["Our DFT code, r²SCAN single point with Bader charges (12 atoms, 288 k-points): 12 s on 16 vCPUs (AMD EPYC)."]}}